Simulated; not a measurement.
{"formula": "NbMoO4", "space_group": "Cmmm", "property": "a calculation that gave no result", "of": {"calculation": "the electrons' response", "settings": {"functional": "hse06"}}, "method": {"name": "the electrons' response in HSE06, for the crystal as relaxed in r²SCAN+U (U = 2.7 eV on Mo)", "program": "dft"}, "notes": ["The remaining notes are on the crystal's structure and ground state.", "The gap in r²SCAN+U may be too narrow, but a U on Mo or W can also open a gap in a crystal that is really a metal.", "r²SCAN+U can choose the wrong magnetic order, or give one to a crystal that really has none."], "caution": "The crystal's structure or ground state is in some doubt; see the notes after the results.", "structure": {"cell": {"a": 6.738, "b": 6.817, "c": 3.126}, "sites": [["Nb", "2a", 0, 0, 0], ["Mo", "2c", 0.5, 0, 0.5], ["O", "4g", 0.2902, 0, 0], ["O", "4j", 0, 0.187, 0.5]], "relaxed_in": "r²SCAN+U (U = 2.7 eV on Mo)", "starting_structure": "a calculated one from the Materials Project"}, "ground_state": {"method": "r²SCAN+U", "program": "dft", "energy_above_hull_meV_per_atom": 0, "magnetic_order": "antiferromagnetic"}, "notes_on_the_results": {"notes": ["It was stopped before it finished.", "The remaining notes are on the crystal's structure and ground state.", "A U works against bonds between atoms of Mo or W, and favours moments in their place: in our tests with r²SCAN, it removed the pairs of MoO₂'s measured structure, and took the real La₂Mo₂O₇ from 9 to 67 meV per atom above the hull. Here such atoms have moments and lie near enough to bond, so those moments, the structure and any gap may be false, and the crystal may seem more stable than it is."]}, "run_times": {"this_calculation": ["HSE06 single point (12 atoms, 72 k-points, spin-polarised): 6.0 min on 16 vCPUs (AMD EPYC).", "HSE06 DFPT permittivity and Born charges with their ground state, unfinished (12 atoms, 72 k-points, spin-polarised): 5.0 h on 16 vCPUs (AMD EPYC).", "Together these used 82 vCPU-hours."]}}